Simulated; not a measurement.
{"formula": "Cu2CoTi3(PO4)6", "space_group": "P1", "property": "relaxed structure and formation energy", "method": {"name": "r²SCAN+U (U = 3 eV on Cu, 2.3 eV on Co and 1.4 eV on Ti)", "program": "dft", "known_error": "On oxides, oxysalts and halides of mono- and divalent Cu in our tests, each left out of the fit of its elements' energies, it missed measured formation enthalpies by 0.02 eV per atom on average. Its competing phases and elements may have used any of our builds. Put on one zero, their energies agreed within 0.13 meV per atom in nine of ten, but about one magnetic run in fifty ended in another state."}, "notes": ["A learned potential took the relaxation's first steps, and DFT finished it. No distortion of lower symmetry was looked for, except any that an order of spins or orbitals brings, so the crystal may be unstable against one.", "The hull is built from a list of measured and predicted phases of these elements, in the same method. Most of those were relaxed by a learned potential and then loosely by DFT, which in a few left the potential's cell as it was.", "The energies of the metals with a U, and of O₂, F₂ and Cl₂, each have a shift that is fitted to measured formation enthalpies.", "A label such as Cu1 counts that element's sites, in the structure's order.", "The formation energy is relative to Cu's fitted energy, Co's fitted energy, Ti's fitted energy, black P (measured enthalpies usually start from red P or else from white P, which lies higher) and O₂'s fitted energy.", "Its gap is called direct or indirect in the zone of the magnetic cell, which is twice as large as the crystal's primitive cell and folds its bands.", "In our tests on ten oxides and oxychlorides of divalent Cu, the gap in r²SCAN with a U missed measured ones by 0.4 eV on average, and was from 1.0 too narrow to 0.4 too wide.", "r²SCAN+U can choose the wrong magnetic order, or give one to a crystal that really has none.", "Where Cu is beyond divalent, the gap and the moments can be false: r²SCAN with a U gave both to LaCuO₃, whose films are paramagnetic metals (Wang et al., arXiv:2504.07369, 2025).", "With a U, an order of the d orbitals can distort a crystal far more than it really does."], "caution": "Some of these results are doubtful; see the notes after them.", "values": {"formation_energy_eV_per_atom": -2.445, "energy_above_hull_meV_per_atom": 45, "band_gap_eV": 0.18, "gap_is_direct": true, "least_direct_gap_eV": 0.18, "density_g_per_cm3": 3.44, "volume_Å3_per_atom": 12.05, "magnetic_order": "antiferromagnetic", "kind_of_order_is_decided_in_this_method": false, "net_moment_μB_per_formula_unit": 0.0, "dimensions_of_bonding": 3, "is_polar": true, "nearest_neighbours_Å": {"P–O": 1.48, "Ti–O": 1.86, "Co–O": 1.98, "Cu–O": 2.0}, "neighbours": {"Cu1": "6 O at 2.00 to 2.40 Å", "Cu2": "6 O at 2.03 to 2.42 Å", "Co": "6 O at 1.98 to 2.18 Å [CoO₆ octahedron, uneven bonds, angles 74 to 103°]", "Ti1 and Ti2": "6 O at 1.86 to 2.12 Å [TiO₆ octahedron, uneven bonds, angles 72 to 101°]", "Ti3": "6 O at 1.86 to 2.06 Å [TiO₆ octahedron, uneven bonds, angles 75 to 101°]", "P1, P2, P3, P4, P5 and P6": "4 O at 1.48 to 1.58 Å", "O1, O3, O7, O18, O23 and O24": "1 P at 1.55 to 1.58 Å, 1 Ti at 2.02 to 2.12 Å and 1 Cu at 2.03 to 2.13 Å", "O2 and O22": "1 P at 1.52 Å, 1 Cu at 2.00 to 2.05 Å and 1 Co at 2.12 to 2.18 Å", "O4, O8 and O21": "1 P at 1.54 Å, 1 Ti at 1.94 to 1.98 Å (P–O–Ti 132 to 138°) and 1 Cu at 2.35 to 2.42 Å", "O5, O6, O9, O10, O12, O13, O14, O15 and O19": "1 P at 1.53 to 1.55 Å and 1 Ti at 1.86 to 1.90 Å (P–O–Ti 152 to 160°)", "O11, O16 and O20": "1 P at 1.48 Å and 1 Co at 1.98 to 2.02 Å (P–O–Co 147 to 154°)", "O17": "1 P at 1.50 Å, 1 Co at 2.06 Å and 1 Cu at 2.26 Å"}, "shortest_distances_of_other_pairs_Å": {"Cu–Co": 2.85, "Cu–Ti": 2.95}, "lowest_mixture_of_other_formulas": [{"formula": "CoTi4(PO4)6", "space_group": "R-3", "share_of_atoms": 0.729, "formation_energy_eV_per_atom": -2.745, "structure_is_from": "the Materials Project"}, {"formula": "Cu3(PO4)2", "space_group": "P-1", "share_of_atoms": 0.226, "formation_energy_eV_per_atom": -1.772, "structure_is_from": "the Materials Project"}, {"formula": "CuCo2(PO4)2", "space_group": "P-1", "share_of_atoms": 0.045, "formation_energy_eV_per_atom": -1.96, "structure_is_from": "OQMD"}], "energy_above_that_mixture_meV_per_atom": 45}, "structure": {"cell": {"a": 8.322, "b": 8.338, "c": 8.569, "alpha": 92.03, "beta": 118.25, "gamma": 118.39}, "sites": [["Cu", "1a", 0, 0, 0], ["Cu", "1a", 0.0038, 0.501, 0.5068], ["Co", "1a", 0.7205, 0.1365, 0.8631], ["Ti", "1a", 0.2967, 0.8625, 0.1539], ["Ti", "1a", 0.3008, 0.3587, 0.656], ["Ti", "1a", 0.715, 0.6431, 0.3573], ["P", "1a", 0.2148, 0.9525, 0.7581], ["P", "1a", 0.2191, 0.4469, 0.9717], ["P", "1a", 0.4853, 0.7443, 0.5394], ["P", "1a", 0.5316, 0.2528, 0.4735], ["P", "1a", 0.8008, 0.5556, 0.0401], ["P", "1a", 0.8042, 0.0473, 0.2604], ["O", "1a", 0.0229, 0.7553, 0.5947], ["O", "1a", 0.0552, 0.2541, 0.9683], ["O", "1a", 0.1803, 0.9521, 0.9218], ["O", "1a", 0.1819, 0.432, 0.7767], ["O", "1a", 0.2029, 0.1199, 0.693], ["O", "1a", 0.2069, 0.6178, 0.0236], ["O", "1a", 0.3025, 0.5849, 0.5594], ["O", "1a", 0.343, 0.0946, 0.2786], ["O", "1a", 0.3687, 0.8109, 0.3836], ["O", "1a", 0.416, 0.3235, 0.5257], ["O", "1a", 0.425, 0.9746, 0.817], ["O", "1a", 0.4497, 0.4989, 0.1193], ["O", "1a", 0.5719, 0.654, 0.4679], ["O", "1a", 0.5766, 0.0055, 0.1934], ["O", "1a", 0.5769, 0.5154, 0.883], ["O", "1a", 0.6559, 0.1946, 0.621], ["O", "1a", 0.6777, 0.897, 0.7277], ["O", "1a", 0.6992, 0.4139, 0.4385], ["O", "1a", 0.82, 0.8916, 0.3437], ["O", "1a", 0.8281, 0.3987, 0.0022], ["O", "1a", 0.837, 0.5868, 0.2354], ["O", "1a", 0.839, 0.0415, 0.1024], ["O", "1a", 0.976, 0.757, 0.0531], ["O", "1a", 0.9773, 0.246, 0.421]], "relaxed_in": "r²SCAN+U (U = 3 eV on Cu, 2.3 eV on Co and 1.4 eV on Ti)", "before_relaxation": {"source": "a calculated one from the Materials Project", "space_group": "R3", "cell": {"a": 8.572, "c": 20.879}, "sites": [["Cu", "3a", 0, 0, 0], ["Cu", "3a", 0, 0, 0.4984], ["Co", "3a", 0, 0, 0.1388], ["Ti", "3a", 0, 0, 0.3548], ["Ti", "3a", 0, 0, 0.6406], ["Ti", "3a", 0, 0, 0.8568], ["P", "9b", 0, 0.2872, 0.2456], ["P", "9b", 0.003, 0.7075, 0.7493], ["O", "9b", 0.0009, 0.1871, 0.3073], ["O", "9b", 0.001, 0.8118, 0.8089], ["O", "9b", 0.0034, 0.1942, 0.1846], ["O", "9b", 0.0213, 0.8352, 0.4198], ["O", "9b", 0.0235, 0.1879, 0.9193], ["O", "9b", 0.1436, 0.6675, 0.3554], ["O", "9b", 0.1669, 0.4812, 0.2445], ["O", "9b", 0.174, 0.6902, 0.7439]]}}, "notes_on_the_results": {"notes": ["The crystal's relaxation began in space group R3 with 36 atoms in the primitive cell, and didn't keep that symmetry.", "Through its 6 O, Cu1 shares faces with 1 Co and 1 Ti, and corners with 6 P. Through its 6 O, Cu2 shares faces with 2 Ti, and corners with 6 P. Through its 6 O, Co shares a face with 1 Cu, and corners with 6 P. Through its 6 O, each Ti shares a face with 1 Cu, and corners with 6 P. Through its 4 O, each P shares corners with 2 Cu, 1 Co and 3 Ti.", "No other structure of this formula was found to lie lower.", "The magnetic order is undecided, since the lowest states are too close to rank with confidence.", "Occupations of the d shells' natural orbitals, out of 1 for each spin, with U = 2.3 eV on Co and 3 eV on Cu and 1.4 eV on Ti: Cu1, majority 1.00 × 3, 0.99 × 2 and minority 1.00 × 3, 0.99, 0.25; Cu2, majority 1.00 × 3, 0.99 × 2 and minority 1.00 × 3, 0.99, 0.27; Co, majority 1.00 × 3, 0.99 × 2 and minority 0.99, 0.97, 0.11, 0.09, 0.04; Ti2, 0.27, 0.26, 0.18, 0.17, 0.15 in both spins. Other sites are left out.", "The electrons with a U may settle in several states, and the search for others didn't end, so a lower one may have been missed. The orbitals with a U have less symmetry than the starting structure, and the atoms were free to follow."]}, "run_times": {"relaxation_and_ground_state": ["The learned potential PET-OMat, first guess at the structure, which DFT may not use (36 atoms): 10 s on 4 vCPUs (Intel Xeon).", "r²SCAN+U single point (36 atoms, 3×3×3 k-mesh, spin-polarised): 2.1 min on 4 vCPUs (AMD EPYC 9R45).", "r²SCAN+U search for the lowest filling of the orbitals, 2 runs (36 atoms, spin-polarised, light settings): 16 min (9 k-points) and 19 min (8 k-points) on 4 vCPUs.", "r²SCAN+U single point, 9 runs (spin-polarised): from 62 s (72 atoms, 12 k-points, light settings) to 5.3 min (36 atoms, 3×3×3 k-mesh) on 4 vCPUs, summing to 22 min.", "r²SCAN+U single point, 4 runs (spin-polarised): from 58 s (36 atoms, 3×3×3 k-mesh) to 3.5 min (36 atoms, 6×6×6 k-mesh) on 16 vCPUs (AMD EPYC), summing to 9.3 min.", "r²SCAN+U single point, 5 runs (spin-polarised): from 6 s (72 atoms, 32 k-points, light settings) to 9 s (36 atoms, 192 k-points) on one H100 GPU, summing to 35 s.", "r²SCAN+U relaxation, 4 runs (36 atoms): from 3.3 min (5×5×5 k-mesh, 8 steps) to 34 min (5×5×5 k-mesh, spin-polarised, 20 steps) on 16 vCPUs (AMD EPYC), summing to 49 min.", "r²SCAN+U relaxation, 2 runs (36 atoms): 7 s (6×6×6 k-mesh, 2 steps) and 21 s (5×5×5 k-mesh, 14 steps) on one H100 GPU.", "r²SCAN+U single point, 41 runs: from 26 s (36 atoms, 4×4×4 k-mesh, light settings) to 3.9 min (72 atoms, 60 k-points, spin-polarised) on 16 vCPUs, summing to 67 min.", "r²SCAN+U search for the lowest filling of the orbitals, with its SCF unconverged (72 atoms, 4 k-points, spin-polarised, light settings): 5.0 min on 4 vCPUs (Intel Xeon 6975P-C).", "r²SCAN+U single point with band energies, 2 runs (72 atoms, 60 k-points, spin-polarised): 5.5 min (bands at 46 k-points) and 10 min (bands at 134 k-points) on 16 vCPUs (AMD EPYC).", "Together these used 42 vCPU-hours and 63 s of an H100."]}}